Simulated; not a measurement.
{"formula": "Sb2P4O13", "space_group": "C2/c", "property": "spin–orbit splittings at the band edges", "method": {"name": "r²SCAN with spin–orbit coupling", "program": "dft", "known_error": "In our tests on 11 semiconductors with no atom heavier than tellurium, r²SCAN's split-off energies were typically 5% under the measured ones (in Carrier and Wei, arXiv:cond-mat/0403409), while its gaps are usually too narrow, and its spin splittings have had only one test against measurement (Sakano et al., arXiv:1205.3005)."}, "notes": ["The bands, and so the gap, were made self-consistent with spin–orbit coupling, with no atom moved.", "The crystal has an inversion, which with time reversal keeps every level twofold, so no band's spins are split.", "Coordinates of k are in the reciprocal axes of the conventional cell.", "The remaining notes are on the crystal's structure and ground state.", "The gap in r²SCAN+rVV10 is typically 20 to 30% too narrow, by our tests."], "values": {"r²SCAN_gap_without_the_coupling_eV": 5.12, "r²SCAN_gap_with_the_coupling_eV": 5.04, "valence_top_at": "near k = (0, 0.42, 0)", "conduction_bottom_at": "near k = (0, 0.58, 0)", "valence_spin_splitting_meV": 0, "valence_spin_splitting_coefficient_α_eV_Å": 0, "conduction_spin_splitting_meV": 0, "conduction_spin_splitting_coefficient_α_eV_Å": 0}, "structure": {"cell": {"a": 11.96, "b": 6.713, "c": 13.45, "beta": 107.49}, "sites": [["Sb", "8f", 0.2016, 0.0108, 0.0728], ["P", "8f", 0.0136, 0.3759, 0.3621], ["P", "8f", 0.2266, 0.4905, 0.6612], ["O", "4e", 0, 0.2812, 0.25], ["O", "8f", 0.0042, 0.2162, 0.4343], ["O", "8f", 0.0929, 0.4712, 0.6601], ["O", "8f", 0.118, 0.484, 0.8893], ["O", "8f", 0.2009, -0.0037, 0.7241], ["O", "8f", 0.2442, 0.3245, 0.1034], ["O", "8f", 0.2513, 0.3088, 0.6053]], "relaxed_in": "r²SCAN+rVV10", "starting_structure": "a guess, made by putting other elements into another crystal's structure, and relaxing or resizing it with learned potentials"}, "ground_state": {"method": "r²SCAN+rVV10", "program": "dft", "energy_above_hull_meV_per_atom": 0, "magnetic_order": "none"}, "notes_on_the_results": {"notes": ["Without the coupling, neither edge is a threefold level that lies clear of the other bands, so no split-off energy is given."]}, "run_times": {"this_property": ["r²SCAN single point (38 atoms, 24 k-points): 21 s on 4 vCPUs (AMD EPYC).", "r²SCAN single point (38 atoms, 72 k-points): 14 s on 16 vCPUs (AMD EPYC).", "r²SCAN single point with band energies, 4 runs (38 atoms, 24 k-points): from 9 s (bands at 15 k-points) to 21 s (bands at 56 k-points) on 16 vCPUs (AMD EPYC), summing to 61 s.", "r²SCAN+SOC single point with band energies (38 atoms, 24 k-points, with a search for the band edges over many further k-points): 35 s on 16 vCPUs (AMD EPYC).", "Together these used 31 vCPU-minutes."]}}